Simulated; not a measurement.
{"formula": "Ag5NiCl12", "space_group": "C2/m", "property": "electric field gradients and quadrupole couplings", "method": {"name": "r²SCAN+U+rVV10 (U = 2.4 eV on Ni)", "program": "our DFT code", "known_error": "In our tests on 74 crystals, none a known magnet or with a U, 83 quadrupole couplings lay typically 10% from the measured ones, but small ones can be far off, and in four salts with nearly degenerate d orbitals Fe's Mössbauer splittings were mostly 1.6 to 3 times too large."}, "notes": ["The gradients are for atoms at rest. Vzz is the tensor's principal value of largest size. A coupling is the size of eQVzz/h, for the isotope's tabulated quadrupole moment Q (Stone, IAEA, INDC(NDS)-0833, 2021). A site's number counts its element's sites in the structure's order.", "The gradient at Ni is less sure than the known error says. In our repeats of gradients over 0.3 × 10²¹ V/m² that passed our other checks, our DFT code's and VASP's sizes differed by over a quarter at 17 of 48 sites of Ni and 12 of 44 of Ir, against 4% of all others.", "The gradients are those of the magnetic state, whose order, uneven filling of the orbitals or slight distortion can give a site a gradient or an asymmetry that the structure's symmetry forbids. Where it makes a site's atoms differ, the largest is given. An NQR line leaves out the hyperfine field of that order, which would split it.", "The remaining notes are on the crystal's structure and ground state.", "r²SCAN+U+rVV10 can choose the wrong magnetic order, or give one to a crystal that really has none."], "caution": "The crystal's structure or ground state is in some doubt; see the notes after the results.", "structure": {"cell": {"a": 6.272, "b": 11.504, "c": 11.571, "beta": 101.67}, "sites": [["Ag", "2a", 0, 0, 0], ["Ag", "4g", 0, 0.3331, 0], ["Ag", "4h", 0, 0.1598, 0.5], ["Ni", "2d", 0, 0.5, 0.5], ["Cl", "4i", 0.2485, 0, 0.6278], ["Cl", "4i", 0.3548, 0, 0.1283], ["Cl", "8j", 0.1447, 0.1673, 0.8706], ["Cl", "8j", 0.2175, 0.348, 0.6169]], "relaxed_in": "r²SCAN+U+rVV10 (U = 2.4 eV on Ni)", "starting_structure": "a calculated one from the Alexandria database"}, "values": {"sites": {"Ag1": {"Vzz_1e21_V_per_m2": 9.45, "asymmetry": 0.0}, "Ag2": {"Vzz_1e21_V_per_m2": 10.4, "asymmetry": 0.0}, "Ag3": {"Vzz_1e21_V_per_m2": 10.1, "asymmetry": 0.06}, "Ni": {"Vzz_1e21_V_per_m2": -3.34, "asymmetry": 0.01, "isotope": "61Ni", "quadrupole_coupling_size_MHz": 13.1, "highest_NQR_line_MHz": 6.55}, "Cl1": {"Vzz_1e21_V_per_m2": 1.43, "asymmetry": 0.73, "Vzz_axis": "along a", "isotope": "35Cl", "quadrupole_coupling_size_MHz": 2.82, "highest_NQR_line_MHz": 1.53}, "Cl2": {"Vzz_1e21_V_per_m2": 10.0, "asymmetry": 0.11, "Vzz_axis": "towards a neighbouring Ag", "isotope": "35Cl", "quadrupole_coupling_size_MHz": 19.8, "highest_NQR_line_MHz": 9.91}, "Cl3": {"Vzz_1e21_V_per_m2": 9.88, "asymmetry": 0.09, "Vzz_axis": "towards a neighbouring Ag", "isotope": "35Cl", "quadrupole_coupling_size_MHz": 19.5, "highest_NQR_line_MHz": 9.77}, "Cl4": {"Vzz_1e21_V_per_m2": 9.93, "asymmetry": 0.57, "Vzz_axis": "towards a neighbouring Ag", "isotope": "35Cl", "quadrupole_coupling_size_MHz": 19.6, "highest_NQR_line_MHz": 10.3}}}, "ground_state": {"method": "r²SCAN+U+rVV10", "program": "our DFT code", "energy_above_hull_meV_per_atom": 39, "magnetic_order": "ferrimagnetic"}, "notes_on_the_results": {"notes": ["By Löwdin's projections, Cl2's p orbital along the axis of Vzz holds 1.70 electrons, and the two across it 1.87 each on average; Cl3's p orbital along the axis of Vzz holds 1.70 electrons, and the two across it 1.87 each on average; Cl4's p orbital along the axis of Vzz holds 1.71 electrons, and the two across it 1.87 each on average. These counts move charge from anions to cations, so they compare only between sites with like neighbours, and to about 0.03 electron. In our tests an imbalance of under 0.2 electron followed the gradient poorly.", "The remaining notes are on the crystal's structure and ground state.", "The electrons with a U may settle in several states, and this is the lowest that a search found in this cell.", "The crystal has moments on Ag, which has no U, and in our tests on such compounds so narrow a gap in r²SCAN+U+rVV10 was typically a seventh of HSE06's."]}, "run_times": {"this_property": ["Our DFT code, r²SCAN+U+rVV10 single point with electric field gradients (18 atoms, 256 k-points, spin-polarised): 3.0 min on 16 vCPUs (Intel Xeon).", "Our DFT code, r²SCAN+U+rVV10 single point (18 atoms, 256 k-points, spin-polarised): 2.4 min on 16 vCPUs (Intel Xeon).", "Together these used 87 vCPU-minutes."]}}